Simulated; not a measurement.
{"formula": "Cs2RbTlCl4", "space_group": "P2/m", "property": "band gap", "method": {"name": "HSE06, without phonons or spin–orbit coupling, but for the values that name the coupling", "program": "dft", "known_error": "In our tests on ten halides of Tl or Pb, HSE06 without spin–orbit coupling missed the measured gap by 0.3 eV on average, either way."}, "notes": ["The change that spin–orbit coupling makes to the gap is from HSE06 made self-consistent with it.", "In our tests on five halides of Tl or Pb, HSE06's gap with the coupling was 0.4 to 1.0 eV narrower than the measured one.", "Coordinates of k are in the reciprocal axes of the conventional cell."], "values": {"band_gap_eV": 4.96, "gap_type": "indirect", "valence_top_at": "zone-boundary point k = (0, 0.5, 0.5)", "conduction_bottom_at": "zone-boundary point k = (0, 0, 0.5)", "least_direct_gap_eV": 5.1, "least_direct_gap_at": "zone-boundary point k = (0, 0, 0.5)", "band_gap_with_spin_orbit_eV": 4.72, "least_direct_gap_with_spin_orbit_eV": 4.85}, "structure": {"cell": {"a": 8.163, "b": 4.72, "c": 8.198, "beta": 109.39}, "sites": [["Cs", "1a", 0, 0, 0], ["Cs", "1e", 0.5, 0.5, 0], ["Rb", "1f", 0, 0.5, 0.5], ["Tl", "1g", 0.5, 0, 0.5], ["Cl", "2m", 0.2462, 0, 0.7309], ["Cl", "2n", 0.2588, 0.5, 0.2702]], "relaxed_in": "r²SCAN+rVV10", "starting_structure": "a calculated one from the Alexandria database"}, "ground_state": {"method": "r²SCAN+rVV10", "program": "dft", "energy_above_hull_meV_per_atom": 36, "band_gap_eV": 4.31, "band_gap_with_spin_orbit_eV": 4.06, "magnetic_order": "none"}, "run_times": {"this_property": ["HSE06 single point with band energies, 2 runs (8 atoms): 12 s (12 k-points, bands at 1 k-point) and 17 s (16 k-points, bands at 2 k-points) on 16 vCPUs (Intel Xeon).", "HSE06+SOC single point with band energies (8 atoms, 12 k-points, bands at 1 k-point): 15 s on 16 vCPUs (AMD EPYC).", "Together these used 12 vCPU-minutes."]}}